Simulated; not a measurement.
{"material": "amorphous Si oxynitride with 59% N", "nominal_atomic_percent": {"N": 35.81, "O": 24.89, "Si": 39.3}, "how_its_cells_were_made": "The learned potential PET-MAD-S 1.6 cooled 6 melts of about 100 atoms (starting temperature 3600 to 4300 K) at 80 to 95 K/ps, with its pressure corrected to DFT's, to 45% of their starting temperature, and then to 300 K in a few ps. VASP, in r²SCAN+rVV10 without spin, then relaxed each glass's atoms and volume at 0 K. Springs kept the hot anions from pairing. So fast a quench leaves more disorder than a real glass has, and the composition may really crystallise or unmix.", "cell": "Number 3 of 6. One cell's values scatter about the glass's.", "atoms_in_the_cell": {"N": 36, "O": 26, "Si": 40}, "structure": {"method": "A learned potential's quench, last relaxed in r²SCAN+rVV10 by our DFT code.", "cubic_cell_side_angstrom": 10.699, "positions_angstrom": {"N": [[5.82, 3.68, 4.75], [4.29, 5.67, 6.08], [1.6, 2.06, 8.2], [5.45, 3.44, 7.35], [5.82, 3.04, 10.27], [10.62, 0.65, 10.09], [0.06, 4.45, 8.7], [0.54, 3.42, 4.31], [1.03, 3.05, 10.54], [6.91, 5.3, 0.65], [4.35, 9.22, 1.12], [0.93, 10.4, 7.83], [10.12, 5.18, 0.7], [3.86, 6.13, 0.55], [7.76, 0.69, 4.53], [6.71, 2.95, 2.01], [6.23, 7.68, 10.23], [9.71, 4.8, 6.17], [2.82, 0.23, 10.39], [10.45, 2.64, 1.81], [5.71, 7.4, 2.26], [9.63, 9.89, 1.34], [10.04, 1.87, 6.16], [2.0, 0.56, 5.74], [3.56, 2.95, 5.26], [8.79, 3.13, 10.38], [7.07, 6.25, 6.55], [8.47, 7.23, 1.88], [1.59, 9.9, 2.33], [5.67, 5.42, 8.77], [3.17, 4.32, 9.17], [1.83, 4.71, 2.11], [2.49, 8.1, 6.36], [10.43, 0.71, 3.73], [7.08, 8.98, 5.35], [2.38, 5.57, 4.56]], "O": [[5.11, 8.09, 6.87], [8.51, 3.27, 4.3], [7.31, 8.6, 7.98], [9.66, 9.94, 5.84], [5.03, 0.95, 1.08], [1.63, 5.7, 7.09], [2.16, 1.78, 3.18], [3.6, 7.23, 8.8], [5.25, 10.03, 3.79], [10.46, 5.81, 3.34], [3.46, 9.85, 7.78], [2.18, 8.53, 10.67], [7.33, 5.28, 3.29], [0.41, 7.45, 1.44], [8.35, 5.7, 9.29], [4.39, 5.1, 3.1], [3.89, 3.35, 1.36], [10.42, 8.51, 9.84], [5.6, 10.2, 9.54], [9.07, 7.31, 5.17], [9.82, 6.8, 7.49], [8.15, 9.88, 9.95], [1.47, 6.31, 9.9], [5.43, 0.93, 5.83], [7.06, 9.63, 2.02], [9.4, 9.07, 3.5]], "Si": [[4.51, 10.63, 10.65], [9.72, 9.9, 10.35], [5.7, 5.21, 7.02], [2.13, 9.81, 6.75], [5.26, 2.55, 1.12], [0.77, 1.21, 6.92], [6.65, 7.95, 6.64], [8.76, 8.87, 5.05], [0.51, 2.1, 3.19], [0.01, 10.12, 2.66], [9.31, 0.69, 5.06], [9.8, 3.39, 5.28], [9.98, 6.39, 1.89], [6.83, 9.1, 9.44], [2.66, 6.38, 5.99], [1.48, 0.61, 9.25], [3.07, 5.98, 9.7], [7.07, 3.68, 3.61], [8.77, 6.21, 6.32], [7.27, 3.58, 0.46], [1.56, 3.56, 9.03], [0.64, 4.02, 1.15], [6.4, 10.59, 4.92], [8.5, 8.91, 2.07], [9.5, 4.67, 9.87], [2.5, 9.72, 1.01], [5.58, 9.12, 2.5], [6.83, 6.07, 9.83], [10.23, 2.15, 0.15], [1.13, 4.96, 3.68], [3.51, 4.88, 1.77], [4.97, 3.84, 8.99], [3.72, 8.27, 7.58], [2.59, 1.76, 4.72], [5.19, 2.56, 5.88], [0.86, 7.64, 10.6], [7.04, 6.28, 2.08], [4.09, 4.62, 4.67], [4.92, 7.5, 0.73], [0.07, 5.48, 7.38]]}}, "density": {"method": "The volume that VASP's r²SCAN+rVV10 gave after the learned potential's quench.", "known_error": "It was 4% from the measured density (root mean square) in 45 oxide glasses and dense films.", "g_per_cm3": 2.77}, "thermal_conductivity": {"method": "Calculated by the harmonic theory of Allen and Feldman, in r²SCAN+rVV10 without spin, by our plane-wave PAW DFT code. That relaxed the cell's atoms again at its volume, to 0.003 eV/Å, and found its force constants by perturbation theory, at 500 eV and Γ. They were interpolated to 4×4×4 wavevectors, with the long-ranged forces of the Born charges. A mode's diffusivity sums its couplings to the others by the heat flux, and we gave that sum's delta function a Gaussian's standard deviation of 1.7 meV, which is four spacings of the lower half of the modes. The modes have Bose–Einstein statistics, and the structure is frozen at every temperature. Anharmonicity, the long free paths of sound waves, any electrons' heat and a film's interfaces are left out.", "known_error": "It usually reads low, and it failed its check on films. For about 55 bulk oxide glasses at room temperature, it gave a median 0.8 of the measured value, and 0.65 to 1.1 for eight in ten. About a quarter of those were measured as diffusivities, which we multiplied by our own heat capacities. For 19 oxide and nitride films the median was 0.8 too, but that range was 0.5 to 1.6, and it predicted the changes between one laboratory's films no better than assuming none. In–Zn and In–Ga–Zn oxides read 0.45 to 0.75, and no oxide of Hf or Zr could be checked. Other temperatures are nearly unchecked, and the cold values can be much lower still, as Si₃N₄'s was at 100 K.", "cautions": ["Some of these results are doubtful; see the notes after them."], "at_300_k_w_per_m_k": 1.1, "along_x_y_and_z_at_300_k_w_per_m_k": [1.14, 1.14, 1.02], "by_temperature_w_per_m_k": {"100 K": 0.433, "150 K": 0.672, "200 K": 0.856, "250 K": 0.995, "300 K": 1.1, "400 K": 1.25, "500 K": 1.34, "600 K": 1.39}, "notes_on_the_results": {"cautions": ["In this cell, halving or doubling the Gaussian changes the value at 100 K by 11%."]}}, "dielectric_response": {"method": "Perturbation theory in r²SCAN+rVV10 by our DFT code, on a shifted 2×2×2 mesh, with the ions' part from the harmonic modes at Γ. One soft mode can dominate that part in a cell.", "known_error": "These weren't themselves checked against measurements. In 356 oxide cells both constants were a median 2% above those of a method in VASP, whose static constant erred by about 25% against measured oxides. That one was 1.6 to 1.8 times too high for five of nine films with much La or Zr, and only 0.4 to 0.6 of the four highest measured constants, those of Nb₂O₅, SrTa₂O₆, LaLuO₃ and a bismuth borate.", "electronic_dielectric_constant": 3.28, "static_dielectric_constant": 6.74, "mean_born_charges_e": {"N": -2.24, "O": -1.86, "Si": 3.23}}, "run_times": ["r²SCAN+rVV10 relaxation, perturbation theory with a field and Allen–Feldman sums in our DFT code (102 atoms): 347 s on 16 vCPUs (AMD EPYC)."]}